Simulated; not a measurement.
{"material": "amorphous Ge₀.₆Al₀.₄O₁.₃₁N₀.₃₃ on Si", "family": "amorphous insulators on silicon, germanium and other cubic channels", "design": {"channel": "Si", "host": "Ge", "guest": "Al", "share": 0.4, "nitrogen": 0.2}, "what": "one periodic stack of amorphous Ge₀.₆Al₀.₄O₁.₃₁N₀.₃₃ and Si(001), with two interfaces", "formula": "Al20Ge30N20O76Si88", "method": "A stack is periodic, with two abrupt interfaces on Si(001), and has no native oxide, interlayer, hydrogen or fixed charge. The insulator has just enough extra anions to take the electrons of the faces' cut bonds. The insulator was melted and quenched between the faces by the learned potential PET-MAD, with every mass set to 25 u, under restraints that keep the channel whole, its back bonds free of anions, the anions apart and the film unpolarised. Then r²SCAN relaxed it for up to about eight steps at one k-point, with the channel's inner planes held, and lined up the two sides by the potentials at their atoms. The insulator's edges are medians over 6 cells of the glass alone, which PET-MAD quenched and r²SCAN relaxed. They are from PBE0 with 1/ε∞ of exact exchange, in one snapshot of PET-MAD's zero-point and 300 K vibrations. The channel's edges are HSE06's at r²SCAN's lattice, with the valence edge raised as spin–orbit coupling raises r²SCAN's. The code is our DFT code, but for the channel's lattice and spin–orbit shift and the glass's ε∞, which are VASP's.", "check_against_measurements": {"summary": "This method failed its check, against internal photoemission from one group on 12 channels and photoemission from seven groups on silicon. Between channels, a change in the insulator's conduction edge over the channel's valence edge was 0.68 eV off (root mean square), where 0.5 was allowed and predicting no change gives 0.70. A change of insulator was 0.69 eV off for electrons, against 0.64, and 0.87 for holes, against 0.92. Without silica, both were about twice as far off as predicting no change. Against internal photoemission, the conduction edges of insulators other than silica lay 0.5 eV too low on silicon, on average, and 0.5 eV too high on germanium. Barriers for holes were 0.7 eV too high on average, and Al₂O₃'s and HfO₂'s on silicon 0.9 to 2.3 eV too high. Nine of the alloy channels weren't compared, SiGe among them. The channel's gap, which the barrier for electrons subtracts, is unchecked, as are the density, the permittivity and the bonds.", "properties": {}}, "caveats": ["The potential feels no long-range field, and it sets where the ions near the interface end up, and so the interface's dipole. Melting eight pairs again in r²SCAN moved their mean barriers by up to 0.7 eV, and the standard errors leave that out.", "A stack has a gap if r²SCAN gives it over 0.3 eV at its one k-point. The others are averaged in, and the mean is unsound if they are the majority.", "By our own rule, a cell is partly crystallised if its cations' strongest Bragg peak is over half a perfect crystal's. Glassy ones have 0.15 to 0.4 of it, and some lie between.", "The hybrid's gaps of these glasses can miss those of real films by about 2 eV either way. Silica's is 9.9 eV against a measured 8.9 (Afanas'ev and Stesmans, 2000)."], "this_stack": {"electron_barrier_ev": null, "hole_barrier_ev": null, "r2scan_gap_at_one_k_point_ev": 0.028}, "mean_of_all_stacks": {"electron_barrier_ev": null, "hole_barrier_ev": null, "percent_with_a_gap": 20.0}, "partly_crystallised": false, "strongest_bragg_peak_of_the_cations": 0.165, "mean_atom_of_the_channel_faces": {"bonds_to_insulator_anions": 2.0, "bonds_to_insulator_cations": 0.062, "bonds_along_the_face": 0.0, "share_with_under_four_bonds": 0.0}, "largest_force_left_ev_angstrom": 0.098, "quench_ps": 13.8, "structure_from_learned_potential": {"lattice_angstrom": [[10.88, 0.0, 0.0], [0.0, 10.88, 0.0], [0.0, 0.0, 32.129]], "sites_fractional": [["Si", 0.0363, 0.0123, 0.4227], ["Si", 0.2355, 0.2276, 0.4256], ["Si", 0.0534, 0.5717, 0.4326], ["Si", 0.2744, 0.7682, 0.4168], ["Si", 0.4871, 0.9888, 0.4155], ["Si", 0.7041, 0.1926, 0.4281], ["Si", 0.5317, 0.5165, 0.4315], ["Si", 0.7283, 0.7345, 0.4261], ["Si", 0.1281, 0.3895, 0.3899], ["Si", 0.3717, 0.1304, 0.378], ["Si", 0.1376, 0.8818, 0.3757], ["Si", 0.3895, 0.6176, 0.383], ["Si", 0.6312, 0.3697, 0.386], ["Si", 0.8719, 0.1153, 0.386], ["Si", 0.6258, 0.8678, 0.3785], ["Si", 0.8859, 0.6341, 0.3863], ["Si", 0.9972, 0.2562, 0.3442], ["Si", 0.2553, 0.0064, 0.3349], ["Si", 0.0011, 0.7541, 0.3389], ["Si", 0.2523, 0.4993, 0.3413], ["Si", 0.5037, 0.2574, 0.3393], ["Si", 0.7527, 0.9985, 0.339], ["Si", 0.5002, 0.7453, 0.3376], ["Si", 0.7579, 0.4998, 0.3426], ["Si", 0.125, 0.125, 0.2963], ["Si", 0.375, 0.375, 0.2963], ["Si", 0.125, 0.625, 0.2963], ["Si", 0.375, 0.875, 0.2963], ["Si", 0.625, 0.125, 0.2963], ["Si", 0.875, 0.375, 0.2963], ["Si", 0.625, 0.625, 0.2963], ["Si", 0.875, 0.875, 0.2963], ["Si", 0.0, 0.0, 0.254], ["Si", 0.25, 0.25, 0.254], ["Si", 0.0, 0.5, 0.254], ["Si", 0.25, 0.75, 0.254], ["Si", 0.5, 0.0, 0.254], ["Si", 0.75, 0.25, 0.254], ["Si", 0.5, 0.5, 0.254], ["Si", 0.75, 0.75, 0.254], ["Si", 0.125, 0.375, 0.2116], ["Si", 0.375, 0.125, 0.2116], ["Si", 0.125, 0.875, 0.2116], ["Si", 0.375, 0.625, 0.2116], ["Si", 0.625, 0.375, 0.2116], ["Si", 0.875, 0.125, 0.2116], ["Si", 0.625, 0.875, 0.2116], ["Si", 0.875, 0.625, 0.2116], ["Si", 0.0, 0.25, 0.1693], ["Si", 0.25, 0.0, 0.1693], ["Si", 0.0, 0.75, 0.1693], ["Si", 0.25, 0.5, 0.1693], ["Si", 0.5, 0.25, 0.1693], ["Si", 0.75, 0.0, 0.1693], ["Si", 0.5, 0.75, 0.1693], ["Si", 0.75, 0.5, 0.1693], ["Si", 0.125, 0.125, 0.127], ["Si", 0.375, 0.375, 0.127], ["Si", 0.125, 0.625, 0.127], ["Si", 0.375, 0.875, 0.127], ["Si", 0.625, 0.125, 0.127], ["Si", 0.875, 0.375, 0.127], ["Si", 0.625, 0.625, 0.127], ["Si", 0.875, 0.875, 0.127], ["Si", 0.9955, 0.9997, 0.0832], ["Si", 0.25, 0.2498, 0.085], ["Si", 0.9991, 0.5022, 0.0846], ["Si", 0.24, 0.7564, 0.0833], ["Si", 0.4944, 0.0075, 0.0842], ["Si", 0.7503, 0.2455, 0.0824], ["Si", 0.5023, 0.4975, 0.0868], ["Si", 0.75, 0.7563, 0.0848], ["Si", 0.119, 0.3703, 0.0437], ["Si", 0.3728, 0.131, 0.0396], ["Si", 0.1127, 0.8785, 0.0369], ["Si", 0.3728, 0.6236, 0.0487], ["Si", 0.6263, 0.378, 0.0424], ["Si", 0.8609, 0.1075, 0.038], ["Si", 0.6248, 0.8868, 0.0443], ["Si", 0.884, 0.6382, 0.0434], ["Si", 0.001, 0.2303, 0.0019], ["Si", 0.2195, 0.0298, 0.9976], ["Si", 0.9656, 0.7758, 0.9883], ["Si", 0.2707, 0.4808, 0.0068], ["Si", 0.4851, 0.279, 0.9975], ["Si", 0.7451, 0.9633, 0.9864], ["Si", 0.5095, 0.7402, 0.0095], ["Si", 0.7231, 0.5413, 0.0066], ["O", 0.8944, 0.5502, 0.5602], ["O", 0.364, 0.3868, 0.5451], ["O", 0.433, 0.612, 0.9236], ["N", 0.6232, 0.6515, 0.9903], ["N", 0.913, 0.4968, 0.8154], ["Ge", 0.9655, 0.344, 0.801], ["O", 0.0347, 0.957, 0.8073], ["O", 0.2062, 0.8956, 0.7242], ["N", 0.3793, 0.8832, 0.4407], ["O", 0.929, 0.9441, 0.5919], ["O", 0.5164, 0.0598, 0.5937], ["Al", 0.5903, 0.0267, 0.7473], ["N", 0.1234, 0.7794, 0.6364], ["Al", 0.292, 0.8271, 0.632], ["O", 0.2607, 0.4533, 0.7078], ["O", 0.9987, 0.3563, 0.7469], ["Ge", 0.1762, 0.9108, 0.8266], ["N", 0.3687, 0.7395, 0.5888], ["O", 0.9926, 0.772, 0.53], ["Ge", 0.2838, 0.5557, 0.9165], ["O", 0.1174, 0.5778, 0.7673], ["O", 0.7065, 0.3743, 0.5518], ["N", 0.1653, 0.579, 0.5449], ["Al", 0.738, 0.5172, 0.5695], ["Al", 0.8913, 0.4225, 0.9348], ["N", 0.8048, 0.5391, 0.9621], ["Ge", 0.5748, 0.855, 0.6714], ["O", 0.7554, 0.0813, 0.6293], ["O", 0.104, 0.1258, 0.99], ["O", 0.0381, 0.7486, 0.9458], ["O", 0.3879, 0.6997, 0.5015], ["O", 0.6874, 0.0427, 0.9488], ["O", 0.2196, 0.1572, 0.8927], ["Ge", 0.534, 0.756, 0.5765], ["O", 0.1279, 0.1272, 0.4352], ["Al", 0.7001, 0.2498, 0.5219], ["Ge", 0.7366, 0.694, 0.941], ["Al", 0.3195, 0.388, 0.6594], ["O", 0.5355, 0.4562, 0.8634], ["O", 0.4885, 0.4321, 0.4706], ["O", 0.1441, 0.903, 0.8813], ["Al", 0.5911, 0.1272, 0.6356], ["Ge", 0.7876, 0.0437, 0.6861], ["O", 0.3322, 0.2272, 0.6629], ["O", 0.0071, 0.4971, 0.9059], ["N", 0.5467, 0.8665, 0.5257], ["O", 0.0128, 0.9231, 0.4609], ["O", 0.5371, 0.2114, 0.5169], ["Ge", 0.4491, 0.0955, 0.8356], ["Al", 0.4063, 0.5207, 0.7216], ["N", 0.0776, 0.2338, 0.8209], ["Ge", 0.3927, 0.4078, 0.8477], ["O", 0.7558, 0.9656, 0.7471], ["O", 0.3052, 0.2585, 0.469], ["Al", 0.0873, 0.7518, 0.8941], ["Ge", 0.8117, 0.819, 0.7271], ["N", 0.6119, 0.022, 0.6851], ["O", 0.9977, 0.695, 0.8467], ["N", 0.3805, 0.2522, 0.8254], ["Ge", 0.279, 0.6981, 0.5429], ["O", 0.8009, 0.4137, 0.8867], ["O", 0.4785, 0.4239, 0.7579], ["N", 0.6353, 0.644, 0.549], ["O", 0.6614, 0.2106, 0.8687], ["O", 0.7549, 0.244, 0.4713], ["Al", 0.7322, 0.6836, 0.6441], ["O", 0.6834, 0.3519, 0.8044], ["Ge", 0.5314, 0.0444, 0.5407], ["Ge", 0.9002, 0.5559, 0.87], ["O", 0.0928, 0.0948, 0.6692], ["Ge", 0.42, 0.3177, 0.5009], ["Ge", 0.6191, 0.3561, 0.7516], ["Al", 0.2941, 0.9927, 0.9], ["Al", 0.6958, 0.1846, 0.8096], ["Al", 0.9958, 0.1042, 0.7951], ["O", 0.3058, 0.5138, 0.8187], ["O", 0.4665, 0.9304, 0.7488], ["O", 0.7024, 0.5308, 0.627], ["Al", 0.0835, 0.9783, 0.7094], ["O", 0.166, 0.6742, 0.439], ["O", 0.2108, 0.6601, 0.8869], ["N", 0.6196, 0.6368, 0.4496], ["N", 0.3689, 0.6706, 0.7438], ["O", 0.3869, 0.032, 0.5149], ["O", 0.9262, 0.2041, 0.5768], ["Al", 0.3549, 0.8348, 0.7282], ["O", 0.4627, 0.4745, 0.6711], ["O", 0.6926, 0.4222, 0.71], ["O", 0.6222, 0.7888, 0.9171], ["O", 0.9903, 0.5493, 0.4773], ["N", 0.6246, 0.7985, 0.621], ["O", 0.6337, 0.1904, 0.7536], ["N", 0.8238, 0.8315, 0.9721], ["Al", 0.597, 0.1376, 0.9162], ["Ge", 0.837, 0.0735, 0.5827], ["Ge", 0.2317, 0.1269, 0.6392], ["O", 0.2124, 0.545, 0.9662], ["O", 0.5863, 0.0546, 0.81], ["O", 0.9344, 0.2948, 0.9629], ["Ge", 0.3847, 0.874, 0.4977], ["O", 0.5398, 0.2428, 0.9529], ["O", 0.242, 0.4474, 0.6162], ["Ge", 0.2713, 0.6342, 0.7853], ["O", 0.8486, 0.1885, 0.6974], ["O", 0.5921, 0.0874, 0.4374], ["N", 0.2952, 0.4016, 0.8947], ["O", 0.1069, 0.3354, 0.5355], ["Ge", 0.0489, 0.6152, 0.637], ["O", 0.8978, 0.7367, 0.7637], ["O", 0.2846, 0.984, 0.6284], ["O", 0.7211, 0.0933, 0.5437], ["O", 0.8894, 0.7123, 0.633], ["O", 0.0401, 0.1061, 0.7422], ["O", 0.5956, 0.28, 0.641], ["O", 0.8015, 0.6697, 0.8893], ["O", 0.8605, 0.1957, 0.8019], ["O", 0.4313, 0.8138, 0.9745], ["N", 0.9183, 0.9183, 0.6887], ["Ge", 0.0053, 0.2239, 0.7029], ["Ge", 0.4644, 0.7702, 0.9217], ["Ge", 0.6382, 0.7257, 0.5007], ["N", 0.2899, 0.0331, 0.8287], ["Ge", 0.2264, 0.1928, 0.8375], ["O", 0.3769, 0.383, 0.9916], ["Al", 0.668, 0.3746, 0.86], ["O", 0.2756, 0.9991, 0.9536], ["O", 0.0269, 0.5857, 0.6903], ["O", 0.4627, 0.0781, 0.8906], ["O", 0.4113, 0.8202, 0.6744], ["O", 0.0772, 0.3388, 0.6765], ["Al", 0.6182, 0.4227, 0.6603], ["Al", 0.0987, 0.4628, 0.7151], ["Ge", 0.0756, 0.1883, 0.5555], ["Ge", 0.2099, 0.2937, 0.9278], ["Ge", 0.9742, 0.8535, 0.635], ["Al", 0.0677, 0.9021, 0.5117], ["O", 0.3812, 0.8584, 0.8884], ["O", 0.7609, 0.7994, 0.4716], ["O", 0.1901, 0.1984, 0.5931], ["O", 0.0697, 0.055, 0.528], ["Ge", 0.9873, 0.6379, 0.794], ["N", 0.6914, 0.7484, 0.6972], ["O", 0.224, 0.8455, 0.5197], ["Ge", 0.2153, 0.4265, 0.5633], ["Ge", 0.0047, 0.614, 0.5287], ["O", 0.2127, 0.7695, 0.8071]]}, "structure_after_r2scan": {"lattice_angstrom": [[10.88, 0.0, 0.0], [0.0, 10.88, 0.0], [0.0, 0.0, 32.129]], "sites_fractional": [["Si", 0.0343, 0.0065, 0.4215], ["Si", 0.2318, 0.2231, 0.4243], ["Si", 0.0497, 0.5662, 0.43], ["Si", 0.2713, 0.7621, 0.4158], ["Si", 0.4836, 0.9846, 0.4146], ["Si", 0.7023, 0.187, 0.427], ["Si", 0.5295, 0.5104, 0.4302], ["Si", 0.7264, 0.732, 0.425], ["Si", 0.1262, 0.3861, 0.3887], ["Si", 0.3699, 0.1284, 0.3774], ["Si", 0.1357, 0.8778, 0.3745], ["Si", 0.3879, 0.6121, 0.3821], ["Si", 0.6309, 0.3657, 0.385], ["Si", 0.871, 0.1125, 0.3849], ["Si", 0.6248, 0.8651, 0.3779], ["Si", 0.8839, 0.6326, 0.3851], ["Si", 0.9963, 0.2539, 0.3438], ["Si", 0.2537, 0.0043, 0.3349], ["Si", 0.9992, 0.7521, 0.3383], ["Si", 0.2505, 0.497, 0.3407], ["Si", 0.502, 0.255, 0.3391], ["Si", 0.7506, 0.9967, 0.3387], ["Si", 0.498, 0.7432, 0.3377], ["Si", 0.7562, 0.4985, 0.3423], ["Si", 0.125, 0.125, 0.2963], ["Si", 0.375, 0.375, 0.2963], ["Si", 0.125, 0.625, 0.2963], ["Si", 0.375, 0.875, 0.2963], ["Si", 0.625, 0.125, 0.2963], ["Si", 0.875, 0.375, 0.2963], ["Si", 0.625, 0.625, 0.2963], ["Si", 0.875, 0.875, 0.2963], ["Si", 0.0, 0.0, 0.254], ["Si", 0.25, 0.25, 0.254], ["Si", 0.0, 0.5, 0.254], ["Si", 0.25, 0.75, 0.254], ["Si", 0.5, 0.0, 0.254], ["Si", 0.75, 0.25, 0.254], ["Si", 0.5, 0.5, 0.254], ["Si", 0.75, 0.75, 0.254], ["Si", 0.125, 0.375, 0.2116], ["Si", 0.375, 0.125, 0.2116], ["Si", 0.125, 0.875, 0.2116], ["Si", 0.375, 0.625, 0.2116], ["Si", 0.625, 0.375, 0.2116], ["Si", 0.875, 0.125, 0.2116], ["Si", 0.625, 0.875, 0.2116], ["Si", 0.875, 0.625, 0.2116], ["Si", 0.0, 0.25, 0.1693], ["Si", 0.25, 0.0, 0.1693], ["Si", 0.0, 0.75, 0.1693], ["Si", 0.25, 0.5, 0.1693], ["Si", 0.5, 0.25, 0.1693], ["Si", 0.75, 0.0, 0.1693], ["Si", 0.5, 0.75, 0.1693], ["Si", 0.75, 0.5, 0.1693], ["Si", 0.125, 0.125, 0.127], ["Si", 0.375, 0.375, 0.127], ["Si", 0.125, 0.625, 0.127], ["Si", 0.375, 0.875, 0.127], ["Si", 0.625, 0.125, 0.127], ["Si", 0.875, 0.375, 0.127], ["Si", 0.625, 0.625, 0.127], ["Si", 0.875, 0.875, 0.127], ["Si", 0.9929, 0.0036, 0.0846], ["Si", 0.2492, 0.2496, 0.0841], ["Si", 0.0022, 0.4982, 0.0848], ["Si", 0.2425, 0.7554, 0.084], ["Si", 0.4931, 0.0076, 0.0835], ["Si", 0.7502, 0.2452, 0.0826], ["Si", 0.5016, 0.5002, 0.0854], ["Si", 0.7486, 0.7557, 0.0857], ["Si", 0.1184, 0.3678, 0.0416], ["Si", 0.3704, 0.1296, 0.038], ["Si", 0.1143, 0.8825, 0.0415], ["Si", 0.3708, 0.6254, 0.0458], ["Si", 0.6274, 0.376, 0.0421], ["Si", 0.8599, 0.1084, 0.0379], ["Si", 0.6262, 0.8864, 0.0445], ["Si", 0.8831, 0.6353, 0.0466], ["Si", 0.9989, 0.2263, 0.9997], ["Si", 0.2151, 0.0253, 0.9973], ["Si", 0.9688, 0.7777, 0.9979], ["Si", 0.2718, 0.4767, 0.0049], ["Si", 0.4866, 0.2762, 0.9972], ["Si", 0.7476, 0.9624, 0.9874], ["Si", 0.5169, 0.7373, 0.0076], ["Si", 0.7308, 0.5354, 0.0055], ["O", 0.8846, 0.537, 0.5562], ["O", 0.3575, 0.3788, 0.5431], ["O", 0.4218, 0.6002, 0.9191], ["N", 0.6328, 0.6476, 0.9927], ["N", 0.911, 0.4601, 0.8105], ["Ge", 0.9627, 0.3082, 0.798], ["O", 0.0341, 0.9239, 0.8073], ["O", 0.1964, 0.8662, 0.7204], ["N", 0.3754, 0.877, 0.4386], ["O", 0.9229, 0.9298, 0.5891], ["O", 0.5054, 0.0466, 0.5916], ["Al", 0.5812, 0.0065, 0.746], ["N", 0.1108, 0.7577, 0.6322], ["Al", 0.28, 0.8067, 0.6298], ["O", 0.2551, 0.4267, 0.7037], ["O", 0.9983, 0.324, 0.7438], ["Ge", 0.1694, 0.8748, 0.8308], ["N", 0.3594, 0.7238, 0.5857], ["O", 0.9859, 0.7597, 0.5274], ["Ge", 0.2702, 0.547, 0.9127], ["O", 0.11, 0.5549, 0.7588], ["O", 0.6969, 0.3629, 0.5496], ["N", 0.1573, 0.5659, 0.5417], ["Al", 0.7289, 0.5051, 0.567], ["Al", 0.8851, 0.413, 0.9306], ["N", 0.8133, 0.5346, 0.9607], ["Ge", 0.5615, 0.8391, 0.6685], ["O", 0.7451, 0.0591, 0.6268], ["O", 0.0979, 0.1177, 0.9872], ["O", 0.0619, 0.7472, 0.9609], ["O", 0.3752, 0.6908, 0.4974], ["O", 0.6879, 0.0308, 0.9475], ["O", 0.2122, 0.1421, 0.8948], ["Ge", 0.5242, 0.7432, 0.5739], ["O", 0.1261, 0.1208, 0.4339], ["Al", 0.6943, 0.2375, 0.5205], ["Ge", 0.7672, 0.6916, 0.9408], ["Al", 0.3153, 0.364, 0.6558], ["O", 0.5222, 0.4432, 0.8555], ["O", 0.4858, 0.4274, 0.4695], ["O", 0.134, 0.8781, 0.8853], ["Al", 0.5816, 0.1098, 0.6339], ["Ge", 0.7777, 0.0232, 0.6837], ["O", 0.3296, 0.2029, 0.6585], ["O", 0.009, 0.4506, 0.8981], ["N", 0.5378, 0.8546, 0.524], ["O", 0.0099, 0.9134, 0.4586], ["O", 0.5314, 0.2025, 0.5147], ["Ge", 0.4418, 0.0735, 0.8367], ["Al", 0.3987, 0.4961, 0.7185], ["N", 0.0712, 0.1983, 0.8186], ["Ge", 0.3787, 0.3866, 0.8442], ["O", 0.7448, 0.9414, 0.7446], ["O", 0.3005, 0.2549, 0.4676], ["Al", 0.0605, 0.7413, 0.9072], ["Ge", 0.7962, 0.7969, 0.7226], ["N", 0.6022, 0.0042, 0.683], ["O", 0.9861, 0.6672, 0.8315], ["N", 0.3683, 0.2268, 0.8249], ["Ge", 0.2695, 0.6868, 0.5398], ["O", 0.7836, 0.4412, 0.8832], ["O", 0.4693, 0.3974, 0.7545], ["N", 0.6282, 0.6333, 0.5464], ["O", 0.662, 0.2074, 0.8684], ["O", 0.7536, 0.2349, 0.4705], ["Al", 0.7183, 0.6685, 0.6407], ["O", 0.6792, 0.3335, 0.8012], ["Ge", 0.5257, 0.033, 0.5389], ["Ge", 0.9231, 0.5415, 0.8636], ["O", 0.0878, 0.0673, 0.6679], ["Ge", 0.4174, 0.311, 0.4993], ["Ge", 0.6125, 0.3343, 0.749], ["Al", 0.2927, 0.9695, 0.9011], ["Al", 0.6885, 0.1676, 0.8093], ["Al", 0.9877, 0.0682, 0.7944], ["O", 0.2836, 0.4847, 0.8142], ["O", 0.4564, 0.911, 0.7466], ["O", 0.6912, 0.5158, 0.6239], ["Al", 0.0728, 0.9496, 0.7074], ["O", 0.1616, 0.6694, 0.437], ["O", 0.1706, 0.6421, 0.8876], ["N", 0.6182, 0.6316, 0.4471], ["N", 0.3608, 0.6453, 0.7406], ["O", 0.383, 0.0239, 0.5118], ["O", 0.9118, 0.1901, 0.5737], ["Al", 0.3464, 0.811, 0.7268], ["O", 0.4565, 0.4522, 0.6679], ["O", 0.6858, 0.4025, 0.7075], ["O", 0.6435, 0.7376, 0.9075], ["O", 0.9844, 0.5405, 0.4742], ["N", 0.6141, 0.7868, 0.6178], ["O", 0.6248, 0.1691, 0.7521], ["N", 0.8324, 0.831, 0.9741], ["Al", 0.5971, 0.1309, 0.916], ["Ge", 0.8268, 0.0568, 0.5804], ["Ge", 0.2232, 0.1039, 0.6369], ["O", 0.2088, 0.5308, 0.9636], ["O", 0.58, 0.0372, 0.8103], ["O", 0.926, 0.2866, 0.9607], ["Ge", 0.377, 0.865, 0.496], ["O", 0.5417, 0.2362, 0.9528], ["O", 0.235, 0.4288, 0.6139], ["Ge", 0.2598, 0.6099, 0.7817], ["O", 0.8424, 0.1664, 0.6939], ["O", 0.5893, 0.0835, 0.4356], ["N", 0.2869, 0.391, 0.8923], ["O", 0.0987, 0.322, 0.5343], ["Ge", 0.0365, 0.5938, 0.6325], ["O", 0.8823, 0.6982, 0.7528], ["O", 0.2753, 0.9626, 0.6235], ["O", 0.7099, 0.078, 0.5411], ["O", 0.876, 0.6941, 0.6291], ["O", 0.0257, 0.0732, 0.7407], ["O", 0.5943, 0.262, 0.638], ["O", 0.8972, 0.6847, 0.9002], ["O", 0.8528, 0.1645, 0.7998], ["O", 0.4626, 0.811, 0.968], ["N", 0.9056, 0.896, 0.6852], ["Ge", 0.9999, 0.1961, 0.7016], ["Ge", 0.4817, 0.7493, 0.9172], ["Ge", 0.6338, 0.7184, 0.4989], ["N", 0.2826, 0.0038, 0.8352], ["Ge", 0.217, 0.1646, 0.8392], ["O", 0.3834, 0.3843, 0.9906], ["Al", 0.6617, 0.372, 0.8558], ["O", 0.2722, 0.9792, 0.9548], ["O", 0.0142, 0.5518, 0.6844], ["O", 0.4648, 0.065, 0.8915], ["O", 0.3996, 0.8017, 0.6719], ["O", 0.0724, 0.3073, 0.673], ["Al", 0.6131, 0.4046, 0.6576], ["Al", 0.0937, 0.4346, 0.71], ["Ge", 0.0637, 0.1755, 0.5542], ["Ge", 0.2124, 0.2821, 0.928], ["Ge", 0.962, 0.8335, 0.6317], ["Al", 0.0594, 0.8916, 0.51], ["O", 0.3889, 0.8404, 0.8872], ["O", 0.7556, 0.7966, 0.4708], ["O", 0.1769, 0.1784, 0.5918], ["O", 0.0563, 0.0453, 0.525], ["Ge", 0.9698, 0.5977, 0.7827], ["N", 0.6739, 0.7294, 0.6934], ["O", 0.2163, 0.8374, 0.5184], ["Ge", 0.2075, 0.4145, 0.5611], ["Ge", 0.9968, 0.6017, 0.5259], ["O", 0.2331, 0.7511, 0.806]]}, "definitions": "The barrier for holes is the channel's valence edge less the insulator's, and that for electrons is the insulator's conduction edge less the channel's. By our own rule, the glass's valence edge passes over one filled level for every 20 anions, which in oxides usually puts it 0.2 to 0.7 eV under the highest, and with nitrogen can put it further. Its conduction edge passes over up to as many empty levels that are spread over fewer than ten atoms.", "notes_on_the_results": {"why_null": "Most of this design's stacks have no gap, so charge can cross their interfaces and pin the line-up. The mean barriers are left null, as are those of each stack with no gap."}, "run_times": ["r²SCAN and HSE06 on the channel's crystal in our DFT code (8 atoms): 26 s on 16 vCPUs (Intel Xeon).", "melt, quench and vibrations of the glass with PET-MAD, 6 runs (119 atoms): 2,184 to 2,567 s each on 4 vCPUs (AMD EPYC).", "r²SCAN relaxation of the glass in our DFT code, 6 runs (119 atoms): 237 to 521 s each on 16 vCPUs (Intel Xeon).", "levels of the glass in our DFT code, once with HSE06 and twice with dielectric-dependent PBE0, 6 runs (119 atoms): 256 to 928 s each on 16 vCPUs (AMD EPYC, Intel Xeon).", "melt and quench of the insulator on the channel with PET-MAD, 10 runs (234 atoms): 526 to 2,603 s each on 16 vCPUs (AMD EPYC, Intel Xeon).", "r²SCAN relaxation of the stack in our DFT code, 10 runs (234 atoms): 200 to 549 s each on 16 vCPUs (AMD EPYC, Intel Xeon)."]}